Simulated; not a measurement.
{"formula": "MgV2O2(PO4)2", "space_group": "P1", "property": "magnetic ordering temperature, exchange couplings and magnons", "method": {"name": "r²SCAN+U (U = 1 eV on V) fit to collinear orders' energies, with a classical Monte Carlo", "program": "The DFT code and UppASD 6.0.2", "known_error": "On oxides and fluorides with a U it was mostly too low, and came within a quarter of the measured ordering temperature for 7 of 9 in our first test but only 1 of 11 in a second, where it gave 0.1 to 2 times the measured one, and it was far too high for a ferromagnetic iodide."}, "notes": ["These values belong to the calculated collinear order, which may well not be the real one, and another order would have others.", "The couplings are from the energies of collinear orders, with the relaxed crystal held. 27 runs were made, in cells of up to 30 atoms. The k-meshes have 60 to 120 points.", "The Curie–Weiss temperature is much rougher than an ordering temperature, and can have the wrong sign where couplings compete.", "A coupling's neighbours are the number of such pairs that an atom of its first site has, on average.", "With the same couplings, quantum spins S would have mean-field and Curie–Weiss temperatures (S + 1)/S times as large as these classical ones.", "With a U the couplings and magnons may still be too strong. Classical spins order too low, which can hide that in the temperature.", "An element's sites are numbered as they come in the structure.", "The remaining notes are on the crystal's structure and ground state.", "r²SCAN+U can choose the wrong magnetic order, or give one to a crystal that really has none.", "A U can give moments to a compound with one d electron that really has none, as it does the metal SrVO₃, and VO₂, whose ions really pair."], "caution": "Some of these results are doubtful; see the notes after them.", "structure": {"cell": {"a": 5.191, "b": 5.318, "c": 6.967, "alpha": 107.39, "beta": 107.39, "gamma": 97.47}, "sites": [["Mg", "1a", 0, 0, 0], ["V", "1a", 0.7465, 0.3701, 0.7959], ["V", "1a", 0.7431, 0.4009, 0.308], ["P", "1a", 0.08, 0.0162, 0.5346], ["P", "1a", 0.4232, 0.7467, 0.0335], ["O", "1a", 0.0549, 0.7128, 0.4342], ["O", "1a", 0.1155, 0.6382, 0.8826], ["O", "1a", 0.3809, 0.1558, 0.6813], ["O", "1a", 0.4276, 0.0519, 0.1293], ["O", "1a", 0.4903, 0.6052, 0.1947], ["O", "1a", 0.6312, 0.7173, 0.9126], ["O", "1a", 0.6759, 0.4284, 0.5303], ["O", "1a", 0.8449, 0.3234, 0.0402], ["O", "1a", 0.906, 0.0606, 0.6851], ["O", "1a", 0.985, 0.1319, 0.353]], "relaxed_in": "r²SCAN+U (U = 1 eV on V)", "starting_structure": "a calculated one from the Materials Project"}, "values": {"curie_temperature_K": null, "mean_field_temperature_K": 21, "curie_weiss_temperature_K": 21, "model_keeps_the_order": null, "magnon_bandwidth_meV": null, "mean_spins_with_what_they_induce_μB": {"V1": 1.0, "V2": 1.0}, "chief_couplings": [{"pair": "V1–V2", "distance_Å": 3.45, "neighbours": 1, "J_meV": 3.18}, {"pair": "V1–V2", "distance_Å": 3.53, "neighbours": 1, "J_meV": 1.59}, {"pair": "V1–V2", "distance_Å": 5.25, "neighbours": 1, "J_meV": 0.12}, {"pair": "V1–V2", "distance_Å": 5.28, "neighbours": 1, "J_meV": 0.19}, {"pair": "V1–V2", "distance_Å": 5.36, "neighbours": 1, "J_meV": 0.51}, {"pair": "V1–V2", "distance_Å": 5.58, "neighbours": 1, "J_meV": 0.08}, {"pair": "V1–V2", "distance_Å": 6.1, "neighbours": 1, "J_meV": 0.41}, {"pair": "V1–V1", "distance_Å": 5.19, "neighbours": 2, "J_meV": -0.53}, {"pair": "V1–V1", "distance_Å": 6.97, "neighbours": 2, "J_meV": 0.16}, {"pair": "V2–V2", "distance_Å": 5.32, "neighbours": 2, "J_meV": -0.37}]}, "ground_state": {"method": "r²SCAN+U", "program": "dft", "energy_above_hull_meV_per_atom": 33, "magnetic_order": "ferromagnetic", "kind_of_order_is_decided_in_this_method": false}, "notes_on_the_results": {"notes": ["They are fitted to E = −Σ J e·e over pairs of unit vectors, so a positive J favours parallel spins. There are 16 couplings, out to 7.0 Å, which take in those of longer bonds. Of the couplings, 6 are too small to tell from none, and taken as none. The fit misses the energies by 0.05 meV per spin, where those energies span 6.1 meV per spin.", "All of one atom's couplings add up to: V1 +5.32, V2 +5.34 meV.", "Cooled in UppASD, the model ends in a spiral or canted state, 0.01 meV per spin below this order. That gain is 0.6% of the cooled state's energy. In that state the V1–V1 pairs at 5.19 Å that are parallel in this order have a mean cosine of 0.00, and the V1–V2 pairs at 5.36 Å that are parallel in this order have a mean cosine of +0.03. The gain is under twice what the fit misses its own energies by, so it doesn't show which state is really lower.", "In a classical Monte Carlo (UppASD) the cooled state orders at 5.6 K, against 21 K in mean field. Since that state isn't the collinear order that was calculated, only the mean-field figure, which is nearly the same for both, is given as a value. In one direction its order has next to no stiffness, since its layers or chains are hardly coupled or since couplings cancel, and a lone layer or chain of such spins never quite orders. So the Monte Carlo's figure is only an estimate: the temperature at which the order spreads across the finite sample that was simulated, or across one of its layers. Whether and where the real crystal orders would depend on its anisotropy and on quantum fluctuations, which are left out.", "The remaining notes are on the crystal's structure and ground state.", "The crystal lies 33 meV per atom above another structure of this formula, one built by analogy with a form of NiV₂P₂O₁₀, in space group P2_1/c.", "The magnetic order is undecided, since the lowest states are too close to rank with confidence.", "The gap depends on the order: in r²SCAN+U and on the same k-points, another state, with opposed spins and no net moment, has a gap that is 0.18 eV wider."]}, "run_times": {"this_property": ["r²SCAN+U single point, 27 runs (spin-polarised): from 16 s (15 atoms, 120 k-points) to 52 s (30 atoms, 72 k-points) on 16 vCPUs (AMD EPYC), summing to 15 min.", "UppASD, classical Heisenberg Monte Carlo temperature scan with the model's ground state (2 spins and 10 couplings per cell, supercells of some thousands of spins): 68 s on 16 vCPUs (AMD EPYC).", "Together these used 4.2 vCPU-hours."]}}